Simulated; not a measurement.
{"formula": "LiInPaSe3", "space_group": "P2_1/m", "property": "relaxed structure and formation energy", "method": {"name": "r²SCAN+rVV10", "program": "dft", "known_error": "On compounds of Pa to Cm in our tests, with or without rVV10, it missed over 50 measured formation enthalpies by 0.07 to 0.08 eV per atom and 147 volumes by 2.2% on average. Its competing phases and elements may have used any of our builds. Put on one zero, their energies agreed within 0.13 meV per atom in nine of ten, but about one magnetic run in fifty ended in another state."}, "notes": ["The values with spin–orbit coupling rest on a further run, with no atom moved and the spins started along c. All the others leave it out. With Pa to Cm we haven't tested the coupling's effect on the formation energy against measurement, and it can differ much between functionals and between programs.", "The hull is built from a list of measured and predicted phases of these elements, in the same method. Most of those were relaxed by a learned potential and then loosely by DFT, which in a few left the potential's cell as it was.", "In our tests the cohesive energies of Th to Cm missed by up to 1 eV per atom.", "A label such as Se1 counts that element's sites, in the structure's order.", "The formation energy is relative to bcc Li, fcc In, tetragonal Pa and trigonal Se.", "Our list of phases has no other structure of this formula, so none was compared.", "Few compounds of Pa have been made, so a missing competing phase is likelier than usual.", "A partly filled 5f shell has several states in r²SCAN, and a calculation can end in one that is up to 0.1 eV per atom above the lowest, with another gap and another ranking of the magnetic orders.", "The moments on protactinium are the spins alone, without the orbital moment, which opposes the spin and is usually as large or larger. The real moments on protactinium, and their order, may be quite different, or they may vanish.", "Protactinium has no stable isotope, so this crystal is radioactive.", "Its gap is called direct or indirect in the zone of the magnetic cell, which is twice as large as the crystal's primitive cell and folds its bands. r²SCAN puts the filled 5f levels of protactinium too high and the empty ones too low, so the real gap may be much wider than r²SCAN's.", "With spin–orbit coupling a gap in r²SCAN+rVV10 is usually too narrow, so it needn't be nearer the real one than the gap without.", "r²SCAN+rVV10 can choose the wrong magnetic order, or give one to a crystal that really has none."], "caution": "Some of these results are doubtful; see the notes after them.", "values": {"formation_energy_eV_per_atom": -1.192, "energy_above_hull_meV_per_atom": 96, "cohesive_energy_eV_per_atom": 4.4, "band_gap_eV": 0.64, "gap_is_direct": true, "least_direct_gap_eV": 0.64, "density_g_per_cm3": 5.84, "volume_Å3_per_atom": 27.96, "magnetic_order": "antiferromagnetic", "kind_of_order_is_decided_in_this_method": true, "net_moment_μB_per_formula_unit": 0.0, "formation_energy_with_spin_orbit_eV_per_atom": -1.188, "band_gap_with_spin_orbit_eV": 0.47, "dimensions_of_bonding": 3, "is_polar": false, "nearest_neighbours_Å": {"Li–Se": 2.54, "Pa–Se": 2.78, "In–Se": 3.3}, "neighbours": {"Li": "4 Se (2 at 2.54, 1 at 2.55 and 1 at 2.56 Å), 2 Li at 2.87 Å, 2 Pa at 3.49 Å and 1 In at 3.51 Å [LiSe₄ tetrahedron, angles 105 to 113°]", "In": "7 Se at 3.30 to 3.50 Å and 1 Li at 3.51 Å", "Pa": "6 Se at 2.78 to 2.94 Å [PaSe₆ octahedron, angles 85 to 96°]", "Se1": "1 Li at 2.56 Å, 2 Pa at 2.85 Å and 3 In (1 at 3.30 and 2 at 3.50 Å)", "Se2": "3 Pa (2 at 2.92 and 1 at 2.94 Å) and 2 In at 3.32 Å", "Se3": "3 Li (2 at 2.54 and 1 at 2.55 Å), 1 Pa at 2.78 Å and 2 In at 3.31 Å"}, "lowest_mixture_of_other_formulas": [{"formula": "Li3PaSe4", "space_group": "P2/c", "share_of_atoms": 0.444, "formation_energy_eV_per_atom": -1.506, "structure_is_from": "Alexandria"}, {"formula": "PaSe2", "space_group": "Pnma", "share_of_atoms": 0.333, "formation_energy_eV_per_atom": -1.637, "structure_is_by_analogy": true}, {"formula": "InSe", "space_group": "R3m", "share_of_atoms": 0.111, "formation_energy_eV_per_atom": -0.654, "structure_is_from": "the Materials Project"}, {"formula": "In", "share_of_atoms": 0.111}], "energy_above_that_mixture_meV_per_atom": 96}, "structure": {"cell": {"a": 8.871, "b": 4.239, "c": 9.153, "beta": 102.85}, "sites": [["Li", "2e", 0.0782, 0.25, 0.0926], ["In", "2e", 0.1928, 0.25, 0.749], ["Pa", "2e", 0.6752, 0.25, 0.6612], ["Se", "2e", 0.1233, 0.25, 0.3792], ["Se", "2e", 0.551, 0.25, 0.3358], ["Se", "2e", 0.791, 0.25, 0.9695]], "relaxed_in": "r²SCAN+rVV10", "before_relaxation": {"source": "a calculated one from the Alexandria database", "space_group": "P2_1/m", "cell": {"a": 9.093, "b": 4.179, "c": 9.299, "beta": 104.67}, "sites": [["Li", "2e", 0.0759, 0.25, 0.0956], ["In", "2e", 0.1955, 0.25, 0.7465], ["Pa", "2e", 0.6715, 0.25, 0.6573], ["Se", "2e", 0.1274, 0.25, 0.3796], ["Se", "2e", 0.5482, 0.25, 0.3369], ["Se", "2e", 0.791, 0.25, 0.9642]]}}, "notes_on_the_results": {"notes": ["DFT reaches this structure both by itself and after a learned potential has taken the relaxation's first steps. No distortion of lower symmetry was looked for, except any that an order of spins or orbitals brings, so the crystal may be unstable against one.", "Through its 4 Se, Li shares edges with 2 Li, 3 In and 2 Pa, and corners with 2 Li (Li–Se–Li 113°), 3 In and 1 Pa. Through its 7 Se, In shares faces with 2 In, edges with 3 Li, 2 In and 4 Pa, and corners with 3 Li and 6 Pa. Through its 6 Se, Pa shares edges with 2 Li, 4 In and 4 Pa, and corners with 1 Li and 6 In.", "Spin–orbit coupling changes the gap by at most a third, and on average narrows the direct gaps by under a third of the least one, so the bands are taken not to be inverted by it. Its band edges weren't searched for again with spin–orbit coupling, so its gap with that may be too wide."]}, "run_times": {"relaxation_and_ground_state": ["The learned potential PET-MAD, first guess at the structure, which DFT may not use (12 atoms): 14 s on 4 vCPUs (AMD EPYC).", "r²SCAN+rVV10 single point, 2 runs (12 atoms, spin-polarised): 37 s (24 k-points) and 42 s (30 k-points) on 4 vCPUs (Intel Xeon).", "r²SCAN+rVV10 single point, 27 runs: from 7 s (12 atoms, 100 k-points, light settings) to 46 s (12 atoms, 100 k-points, spin-polarised, light settings) on 16 vCPUs (Intel Xeon), summing to 10 min.", "r²SCAN+rVV10 relaxation, 9 runs (spin-polarised): from 30 s (12 atoms, 48 k-points, 7 steps) to 2.2 min (12 atoms, 294 k-points, 7 steps) on 16 vCPUs (Intel Xeon), summing to 11 min.", "r²SCAN+rVV10 relaxation, 2 runs (24 atoms, spin-polarised): 15 min (30 k-points, 5 steps) and 16 min (64 k-points, 2 steps) on 32 vCPUs (Intel Xeon).", "r²SCAN+rVV10 single point (24 atoms, 64 k-points, spin-polarised): 9.5 min on 32 vCPUs (Intel Xeon).", "r²SCAN+rVV10 single point with band energies, 3 runs (24 atoms, spin-polarised): from 35 s (3×3×3 k-mesh, bands at 14 k-points) to 3.8 min (64 k-points, bands at 124 k-points) on 16 vCPUs (Intel Xeon), summing to 5.2 min.", "r²SCAN+rVV10+SOC single point with band energies (24 atoms, 3×3×3 k-mesh, bands at 14 k-points): 2.1 min on 16 vCPUs (Intel Xeon).", "Together these used 29 vCPU-hours."]}}